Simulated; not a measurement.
{"title": "I* + H* → HI(g), at neighbouring atoms of two dimers in one row (Ge–I and Sn–H) on Ge(001)-2×1", "sort": "recombinative desorption", "process": "epitaxy on Ge from the vapour, or its doping, pretreatment or contamination", "equation": "I* + H* → HI(g)", "surface": "Ge(001)-2×1: rows of dimers, eight to a cell. It is clean but for the reacting site. The site is neighbouring atoms of two dimers in one row (Ge and Sn), of which the first bears I and the second H. In the equation, * marks a group on the surface.", "series": [{"series": "recombinative desorption, as the reaction changes (crystal: Ge; face: (001)-2×1; cover of the other sites: none; site: neighbouring atoms of two dimers in one row; site's atoms: Ge and Sn)", "what_changes": "the reaction", "here": "I* + H* → HI(g), at neighbouring atoms of two dimers in one row (Ge–I and Sn–H)"}, {"series": "recombinative desorption, as the site's atoms change (reaction: I* + H* → HI(g); crystal: Ge; face: (001)-2×1; cover of the other sites: none; site: neighbouring atoms of two dimers in one row)", "what_changes": "the site's atoms", "here": "at neighbouring atoms of two dimers in one row (Ge–I and Sn–H)"}, {"series": "recombinative desorption, as the site changes (reaction: I* + H* → HI(g); crystal: Ge; face: (001)-2×1; cover of the other sites: none; site's atoms: Ge and Sn)", "what_changes": "the site", "here": "at neighbouring atoms of two dimers in one row (Ge–I and Sn–H)"}, {"series": "recombinative desorption, as the cover of the other sites changes (reaction: I* + H* → HI(g); crystal: Ge; face: (001)-2×1; at neighbouring atoms of two dimers in one row (Ge–I and Sn–H))", "what_changes": "the cover of the other sites", "here": "none"}], "method": {"slab": "The slab has 7 atomic layers, and was built at the bulk's r²SCAN+rVV10 lattice constants. Its lowest two layers are held, as is the underside's ending of H. The top's reconstruction and cover were chosen, and weren't tested against others. For this record DFT relaxed all but the 64 held atoms of the slab's 146 (SnGe₁₁₁H₃₃I), in a periodic cell of 16.00 by 16.00 Å at 90° (2.56 nm²) that is 25 Å high.", "dft": "Plane-wave PAW DFT in our DFT code, with a cutoff of 510 eV (around which the plane waves fade out), the single k-point (0.25, 0.25), Gaussian smearing of 0.02 eV and a dipole correction. Each gas is one molecule in a box, at the same cutoff. Structures were converged on r²SCAN+rVV10's own forces, to 0.03 eV/Å unless a doubt says otherwise, by our optimiser, in which a learned potential only chooses the next point. Each energy is then a single point with a search for lower electronic states, magnetic ones included. The values in HSE06-D3(BJ), rev-vdW-DF2 and RPBE are such single points on r²SCAN+rVV10's structures, and not those methods' own minima or saddles. RPBE has no dispersion term, so can put a state that dispersion binds, as it does a large adsorbed molecule, far too high.", "search": "Paths were searched with the potential PET-MAD (PET-MAD-S 1.6, learned from r²SCAN without spin), with D3(BJ) added. From 1 choice of reacting atoms it relaxed 240 poses with the bonds half made, tried to climb from 2 of them to saddles, and drove the bonds from 78 other starts, and found 6 paths, repeats included. One of the lowest paths was then tried in DFT. A path, or another reaction altogether, may exist.", "zero_point_terms": "They are harmonic, from the vibrations of 9 atoms at and around the reacting bonds, with all the others held. Each is for r²SCAN+rVV10's own states, and needn't suit a method whose value is between others."}, "known_errors": ["This sort of step missed our check against measurements. Against 6 measured barriers to the desorption of H₂ from Si, Ge and diamond, and of HCl and HBr from Ge, with zero-point terms added and the lowest of our mechanisms for each, r²SCAN+rVV10 was off by 0.33 eV on average (15% of their mean size), and too high in 4. On the same structures the error was 0.34 eV (15%) in HSE06-D3(BJ), 0.43 eV (19%) in rev-vdW-DF2, 0.49 eV (21%) in RPBE. Of 8 differences over 0.3 eV between those cases, r²SCAN+rVV10 had the right sign in 8, and was off by 0.63 eV (39%) on average. Most of the references rest on desorption peaks with an assumed prefactor, and are uncertain by about 15%. The largest misses, on diamond, are each for one mechanism. ", "In 94 random steps of this kind, a second search with two to four times the tries found a path more than 0.1 eV lower, or one with no barrier, in 6, where barriers averaged 1.0 eV. Six slower ones hadn't ended, and neither search can find a mechanism that wasn't among its routes.", "On our structures, mostly of non-metals, VASP's single points repeated 133 of r²SCAN+rVV10's barriers to 0.008 eV on average (1% of their mean size), and 159 reaction energies to 0.012 eV (1%). A finer k-mesh moved such values by under 0.01 eV on average (under 1%), and by 0.17 eV at most.", "Energies are electronic ones, extrapolated to no smearing, with no zero-point, thermal or entropy terms and no spin–orbit coupling. They hold for this slab and coverage, and the slab's size wasn't varied for this case."], "reacting_bonds": {"where_the_product's_search_began": "the two groups join and leave", "bonds_to_form": ["I145–H146"], "bonds_to_break": ["Sn15–H146"], "bonds_free_to_break_or_stay": ["Ge11–I145"]}, "outcome": "No path for this step was found, so the barrier is unknown. One search ended thus: “The path has a hump, beyond which no minimum was found.” The product is the lowest that a separate search with the potential found, relaxed by DFT.", "values": [{"quantity": "barrier", "definition": "No path was found.", "eV": null}, {"quantity": "reaction energy", "definition": "The energy of the products apart less that of the surface before the step. It's negative where the step releases energy. The surface after is the lowest of 3 relaxed forms.", "eV": {"r²SCAN+rVV10": 1.7, "HSE06-D3(BJ)": 1.77, "rev-vdW-DF2": 1.38, "RPBE": 0.95}, "agreement": "The slab's 3 methods with dispersion agree on the sign, and span 0.39 eV, or 23% of r²SCAN+rVV10's value. RPBE, without dispersion, has the same sign as r²SCAN+rVV10.", "zero_point_term_to_add_eV": {"r²SCAN+rVV10": -0.05}}], "states": {"about": "All of these are r²SCAN+rVV10's, unless a key names another method. An atom's number is its place in the cell, and a bonded neighbour is any atom within about 1.3 times the sum of the covalent radii, which at a saddle can be a mere contact. Energies count from the surface before the step, with any arriving gas far away. Stiff vibrations are the harmonic ones above 1300 cm⁻¹, of the atoms around the reacting bonds alone. Bader's charges are left out where their basins were doubtful, and on a slab with covalent bonds between like atoms, where their signs can mislead. Löwdin's are on another scale, and are too positive by the electrons that their orbitals miss, as their mean shows. A slab's gap and edges are those of the whole thin slab at its k-points, surface states and underside included, so they aren't the material's own. Those points omit Γ, so they can overstate even the slab's gap, and serve only to compare states. Where a molecule has no bound empty level, its LUMO is a state of its box. The dipole is the whole cell's, and is positive where its positive end is on top.", "in_order": [{"state": "the surface before the step", "is": "a minimum", "energy_eV": 0.0, "lengths_Å": {"I145–H146": 4.16, "Sn15–H146": 1.71, "Ge11–I145": 2.58}, "stiff_vibrations_per_cm": [1872], "bonded_neighbours_Å": {"Ge11": "Ge27 2.44, Ge23 2.45, Ge12 2.59, I145 2.58", "Sn15": "H146 1.71, Ge27 2.62, Ge31 2.62, Ge16 2.68", "I145": "Ge11 2.58", "H146": "Sn15 1.71"}, "loewdin_charges_e": {"Ge11": 0.12, "Sn15": 0.36, "I145": -0.16, "H146": -0.06, "mean of all atoms": 0.03}, "gap_eV": {"r²SCAN+rVV10": 0.75, "HSE06-D3(BJ)": 1.09}, "band_edges_from_the_vacuum_eV": {"r²SCAN+rVV10": {"highest_filled": -5.28, "lowest_empty": -4.53}, "HSE06-D3(BJ)": {"highest_filled": -5.38, "lowest_empty": -4.29}}, "dipole_e_Å": -0.29}, {"state": "the surface after the step", "is": "a minimum", "bonded_neighbours_Å": {"Ge11": "Ge23 2.43, Ge27 2.43, Ge12 2.53", "Sn15": "Ge31 2.72, Ge27 2.72, Ge16 2.75"}, "loewdin_charges_e": {"Ge11": 0.2, "Sn15": 0.09, "mean of all atoms": 0.03}, "gap_eV": {"r²SCAN+rVV10": 0.74, "HSE06-D3(BJ)": 1.08}, "band_edges_from_the_vacuum_eV": {"r²SCAN+rVV10": {"highest_filled": -5.12, "lowest_empty": -4.38}, "HSE06-D3(BJ)": {"highest_filled": -5.21, "lowest_empty": -4.13}}, "dipole_e_Å": -0.07}, {"state": "the leaving gas", "is": "a molecule of HI", "lengths_Å": {"I145–H146": 1.61}, "stiff_vibrations_per_cm": [2322], "bonded_neighbours_Å": {"I145": "H146 1.61", "H146": "I145 1.61"}, "loewdin_charges_e": {"I145": -0.04, "H146": 0.11, "mean of all atoms": 0.04}, "homo_lumo_gap_eV": {"r²SCAN+rVV10": 5.62, "HSE06-D3(BJ)": 6.19}}]}, "structures": {"about": "Positions in Å of the reacting groups and the atoms that hold them, with the vacuum along +z. The slab is periodic in its plane, so two bonded atoms may be printed a cell apart. The minima and saddles are r²SCAN+rVV10's.", "the surface before the step": "Ge11 8.83 7.93 15.29; Ge12 11.37 7.98 15.81; Sn15 8.68 12.00 15.49; Ge16 11.31 11.99 14.94; Ge23 8.11 5.90 14.11; Ge27 8.05 9.89 14.07; Ge31 8.04 14.09 14.05; I145 7.56 8.00 17.54; H146 8.29 12.08 17.15", "the surface after the step": "Ge11 8.99 7.96 14.89; Ge12 11.37 8.00 15.73; Sn15 8.56 12.00 16.00; Ge16 11.11 12.00 14.98; Ge23 8.08 5.84 14.13; Ge27 8.06 10.08 14.13; Ge31 8.07 13.92 14.13"}, "run_times": ["relaxations with the learned potential PET-MAD and D3(BJ) (146 atoms): 42 s on 8 vCPUs (Intel Xeon).", "r²SCAN+rVV10 relaxation in our DFT code, with the learned potential PET-MAD choosing the steps, 11 runs (144 to 148 atoms): 95 to 630 s each on 16 vCPUs (AMD EPYC, Intel Xeon).", "r²SCAN+rVV10 single point in our DFT code, with a search for lower electronic states, 10 runs (144 to 146 atoms): 250 to 2,361 s each on 16 vCPUs (AMD EPYC, Intel Xeon, Intel Xeon 6975P-C, Intel Xeon Platinum 8488C).", "search for the step's paths with the learned potential PET-MAD and D3(BJ), 2 runs (146 atoms): 1,025 to 3,516 s each on 16 vCPUs (AMD EPYC, Intel Xeon).", "search for the lowest product with the learned potential PET-MAD and D3(BJ) (146 atoms): 149 s on 16 vCPUs (AMD EPYC).", "r²SCAN+rVV10 relaxation of a molecule in our DFT code, with the learned potential PET-MAD choosing the steps (2 atoms): 77 s on 8 vCPUs (Intel Xeon).", "r²SCAN+rVV10 single point of a molecule in our DFT code, with a search for lower electronic states (2 atoms): 79 s on 8 vCPUs (Intel Xeon).", "rev-vdW-DF2 single point of a molecule in our DFT code, with a search for lower electronic states (2 atoms): 15 s on 8 vCPUs (AMD EPYC).", "RPBE single point of a molecule in our DFT code, with a search for lower electronic states (2 atoms): 9 s on 8 vCPUs (AMD EPYC).", "HSE06-D3(BJ) single point of a molecule in our DFT code, with a search for lower electronic states (2 atoms): 17 s on 8 vCPUs (AMD EPYC).", "rev-vdW-DF2 single point in our DFT code, with a search for lower electronic states, 2 runs (144 to 146 atoms): 198 to 271 s each on 16 vCPUs (Intel Xeon).", "RPBE single point in our DFT code, with a search for lower electronic states, 2 runs (144 to 146 atoms): 193 to 338 s each on 16 vCPUs (AMD EPYC, Intel Xeon Platinum 8488C).", "HSE06-D3(BJ) single point in our DFT code, with a search for lower electronic states, 2 runs (144 to 146 atoms): 40 s each on one H100.", "r²SCAN+rVV10 force constants by finite differences in our DFT code, 2 runs (144 to 146 atoms): 1,266 to 1,891 s each on 16 vCPUs (AMD EPYC).", "r²SCAN+rVV10 force constants by finite differences in our DFT code (2 atoms): 30 s on 8 vCPUs (AMD EPYC).", "r²SCAN+rVV10 search for saddles and their ends in our DFT code, with the learned potential PET-MAD choosing the steps (146 atoms): 12,800 s on 16 vCPUs (Intel Xeon)."]}